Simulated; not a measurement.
{"formula": "Sr(AsF6)F", "space_group": "P-1", "property": "band gap", "method": {"name": "HSE06, without phonons or spin–orbit coupling, but for the values that name the coupling", "program": "dft"}, "notes": ["Coordinates of k are in the reciprocal axes of the conventional cell."], "caution": "The crystal's structure or ground state is in some doubt; see the notes after the results.", "values": {"band_gap_eV": 6.98, "gap_type": "direct", "valence_top_at": "Γ", "conduction_bottom_at": "Γ", "least_direct_gap_eV": 6.98, "band_gap_with_spin_orbit_eV": 6.98}, "structure": {"cell": {"a": 4.654, "b": 7.202, "c": 7.759, "alpha": 104.43, "beta": 84.95, "gamma": 98.4}, "sites": [["Sr", "2i", 0.2399, 0.3203, 0.337], ["As", "2i", 0.3333, 0.1844, 0.8161], ["F", "2i", 0.1051, -0.0289, 0.8239], ["F", "2i", 0.1914, 0.1811, 0.6139], ["F", "2i", 0.0735, 0.3196, 0.9322], ["F", "2i", 0.2549, 0.6012, 0.5863], ["F", "2i", 0.433, 0.6076, 0.2], ["F", "2i", 0.5272, 0.8094, 0.9808], ["F", "2i", 0.4057, -0.0434, 0.2968]], "relaxed_in": "r²SCAN", "starting_structure": "a guess, made by putting other elements into another crystal's structure, and relaxing or resizing it with learned potentials"}, "ground_state": {"method": "r²SCAN", "program": "dft", "energy_above_hull_meV_per_atom": 0, "band_gap_eV": 5.5, "magnetic_order": "none"}, "notes_on_the_results": {"notes": ["The valence bands are as high at the zone-boundary point k = (0, 0, 0.5), to within 0.01 eV.", "Spin–orbit coupling doesn't change the gap in r²SCAN on this structure, and so is taken not to change HSE06's.", "The remaining notes are on the crystal's structure and ground state.", "The crystal's relaxation moved far from the starting structure."], "on_the_method": {"known_error": "In our tests on 19 halides to which it gave over 6 eV, HSE06 was 2 eV narrower than the measured gap on average."}}, "run_times": {"this_property": ["HSE06 single point with band energies (18 atoms, 24 k-points, bands at 4 k-points): 22 s on 16 vCPUs (AMD EPYC).", "r²SCAN+SOC single point with band energies (18 atoms, 45 k-points, with a search for the band edges over many further k-points): 19 s on 16 vCPUs (AMD EPYC).", "Together these used 11 vCPU-minutes.", "Of these, the runs added for a study of the band edges with spin–orbit coupling (methods run: r²SCAN+SOC) used 5.1 vCPU-minutes.", "A calculation may also rest on runs that weren't added for it."]}}